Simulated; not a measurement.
{"formula": "ZrPt7", "space_group": "I4/mmm", "property": "plasma frequency and Fermi velocity", "method": {"name": "r²SCAN", "program": "The DFT code and BoltzTraP2 26.3.1", "known_error": "In our tests on 28 metals, its plasma frequencies missed the measured ones by 13% in the median and were mostly too high, most of all in the magnets Fe and FeSn, at 1.7 and 2.6 times the measured."}, "notes": ["BoltzTraP2 interpolated the bands from 2669 irreducible k-points. The sums over the Fermi surface are at 300 K, without spin–orbit coupling. The plasma frequency is Drude's, unscreened. All electrons are taken to have one mean free path λ, which isn't calculated. Correlations that make electrons heavier are left out."], "structure": {"cell": {"a": 3.973, "c": 16.033}, "sites": [["Zr", "2a", 0, 0, 0], ["Pt", "2b", 0, 0, 0.5], ["Pt", "4e", 0, 0, 0.2544], ["Pt", "8g", 0, 0.5, 0.1238]], "relaxed_in": "r²SCAN", "starting_structure": "a calculated one from the Alexandria database"}, "values": {"plasma_frequency_eV": 4.07, "rms_fermi_velocity_1e5_m_per_s": 3.2, "resistivity_times_mean_free_path_1e-16_ohm_m2": 12.1, "lowest_plasma_frequency_eV": 2.82, "highest_plasma_frequency_eV": 4.57, "resistivity_times_mean_free_path_along_best_axis_1e-16_ohm_m2": 10.1, "resistivity_times_mean_free_path_along_worst_axis_1e-16_ohm_m2": 19.5}, "ground_state": {"method": "r²SCAN", "program": "dft", "energy_above_hull_meV_per_atom": 29, "magnetic_order": "none"}, "notes_on_the_results": {"notes": ["The plasma frequency is 4.57 eV in the ab plane and 2.82 along c, with a root mean square of 4.07. On their own k-mesh, these sums have 0.98 states per eV and atom at the Fermi level.", "The resistivity times λ is 10.1 × 10⁻¹⁶ Ω m² in the ab plane and 19.5 along c, with a harmonic mean of 12.1."]}, "run_times": {"this_property": ["r²SCAN single point with band energies, 2 runs (8 atoms, 400 k-points): 17 s (bands at 65 k-points) and 24 s (bands at 157 k-points) on 4 vCPUs (AMD EPYC).", "r²SCAN single point with band energies, 9 runs (8 atoms, 400 k-points): from 12 s (bands at 387 k-points) to 18 s (bands at 1,003 k-points) on 16 vCPUs, summing to 2.1 min.", "BoltzTraP2, band interpolation and Boltzmann transport, 5 runs (8 atoms): from 3 s (7 bands, 65 irreducible k-points) to 58 s (8 bands, 2,669 irreducible k-points) on 4 vCPUs (AMD EPYC), summing to 81 s.", "Together these used 41 vCPU-minutes."]}}